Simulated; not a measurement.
{"formula": "MgTiCu4", "space_group": "P4/mmm", "property": "plasma frequency and Fermi velocity", "method": {"name": "r²SCAN", "program": "The DFT code and BoltzTraP2 26.3.1", "known_error": "In our tests on 28 metals, its plasma frequencies missed the measured ones by 13% in the median and were mostly too high, most of all in the magnets Fe and FeSn, at 1.7 and 2.6 times the measured."}, "notes": ["BoltzTraP2 interpolated the bands from 828 irreducible k-points. The sums over the Fermi surface are at 300 K, without spin–orbit coupling. The plasma frequency is Drude's, unscreened. All electrons are taken to have one mean free path λ, which isn't calculated. Correlations that make electrons heavier are left out.", "These are the figures of the magnetic order that is given, and can change much with that order.", "The remaining notes are on the crystal's structure and ground state.", "r²SCAN can give a metal moments that are too large, or that the real one lacks, and can choose the wrong order."], "caution": "The crystal's structure or ground state is in some doubt; see the notes after the results.", "structure": {"cell": {"a": 3.091, "c": 8.484}, "sites": [["Mg", "1a", 0, 0, 0], ["Ti", "1d", 0.5, 0.5, 0.5], ["Cu", "2g", 0, 0, 0.3314], ["Cu", "2h", 0.5, 0.5, 0.1846]], "relaxed_in": "r²SCAN", "starting_structure": "a calculated one from the Alexandria database"}, "values": {"plasma_frequency_eV": 3.76, "rms_fermi_velocity_1e5_m_per_s": 4.1, "resistivity_times_mean_free_path_1e-16_ohm_m2": 15.3, "lowest_plasma_frequency_eV": 2.36, "highest_plasma_frequency_eV": 4.3, "resistivity_times_mean_free_path_along_best_axis_1e-16_ohm_m2": 11.9, "resistivity_times_mean_free_path_along_worst_axis_1e-16_ohm_m2": 36.6}, "ground_state": {"method": "r²SCAN", "program": "dft", "energy_above_hull_meV_per_atom": 72, "magnetic_order": "antiferromagnetic", "kind_of_order_is_decided_in_this_method": false}, "notes_on_the_results": {"notes": ["The plasma frequency is 4.30 eV in the ab plane and 2.36 along c, with a root mean square of 3.76. On their own k-mesh, these sums have 0.44 states per eV and atom at the Fermi level.", "The resistivity times λ is 11.9 × 10⁻¹⁶ Ω m² in the ab plane and 36.6 along c, with a harmonic mean of 15.3.", "The remaining notes are on the crystal's structure and ground state.", "The magnetic order is undecided, since the lowest states are too close to rank with confidence."]}, "run_times": {"this_property": ["r²SCAN single point with band energies, 9 runs (12 atoms, 484 k-points, spin-polarised): from 15 s (bands at 63 k-points) to 48 s (bands at 330 k-points) on 16 vCPUs (AMD EPYC), summing to 5.1 min.", "BoltzTraP2, band interpolation and Boltzmann transport, 4 runs (12 atoms, 16 bands): from 7 s (63 irreducible k-points) to 13 s (828 irreducible k-points) on 4 vCPUs (AMD EPYC), summing to 34 s.", "Together these used 84 vCPU-minutes."]}}